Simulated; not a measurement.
{"formula": "Zr2GaGe3", "space_group": "Amm2", "property": "phonon-limited electrical resistivity", "method": {"name": "Harmonic phonons and their coupling to the electrons by linear response in r²SCAN, without spin–orbit coupling, and then the Boltzmann equation, whose result our own script scales to the converged plasma energy", "program": "dft", "known_error": "In our tests it gave 0.35 to 1.6 times the measured resistivities of 37 compounds, and typically 0.85 times."}, "notes": ["The mesh of phonons stands for a supercell 11 Å wide. The electrons' smearing of 0.4 eV, with which the phonons were calculated, can hide a weak charge-density wave. For the sums over the Fermi surface, the phonons and their coupling were interpolated onto a much denser mesh.", "The resistivity that is given without an axis is the inverse of the conductivity's mean over directions, the mean free path is a mean too, and the plasma energy a root mean square.", "In our tests on 20 superconductors, λ in r²SCAN was typically 1.5 times the value inferred from experiment."], "caution": "Some of these results are doubtful; see the notes after them.", "values": {"resistivity_300K_microohm_cm": 21, "resistivity_by_axis_300K_microohm_cm": {"a": 27, "b": 13, "c": 38}, "resistivity_rise_300K_percent_per_K": 0.37, "resistivity_77K_microohm_cm": 2.9, "resistivity_of_8nm_wire_along_best_of_three_axes_300K_microohm_cm": 28, "current_weighted_mean_free_path_300K_nm": 11, "drude_lifetime_300K_fs": 15, "electronic_thermal_conductivity_by_wiedemann_franz_300K_W_per_m_K": 35, "plasma_energy_eV": 3.9, "plasma_energy_by_axis_eV": {"a": 3.5, "b": 5.0, "c": 2.9}, "root_mean_square_fermi_speed_1e6_m_per_s": 0.64, "states_of_both_spins_at_fermi_level_per_eV_per_atom": 0.26, "electron_phonon_coupling_lambda": 0.27, "transport_electron_phonon_coupling": 0.28, "phonon_energy_below_which_half_of_the_transport_coupling_lies_meV": 20, "phonon_energy_below_which_half_of_the_resistivity_at_77K_lies_meV": 18}, "structure": {"cell": {"a": 3.78, "b": 3.82, "c": 15.059}, "sites": [["Zr", "2a", 0, 0, 0], ["Zr", "2b", 0.5, 0, 0.2042], ["Ga", "2a", 0, 0, 0.3519], ["Ge", "2a", 0, 0, 0.6625], ["Ge", "2b", 0.5, 0, 0.5407], ["Ge", "2b", 0.5, 0, 0.8523]], "relaxed_in": "r²SCAN", "starting_structure": "a guess, made by putting other elements into another crystal's structure, and relaxing or resizing it with learned potentials"}, "ground_state": {"method": "r²SCAN", "program": "dft", "energy_above_hull_meV_per_atom": 0, "magnetic_order": "none"}, "notes_on_the_results": {"notes": ["In μΩ cm, the resistivity is 1207 times the transport coupling, λ_tr, over the square of the plasma energy in eV, times 0.95 for how fully 300 K excites the phonons, and times 0.99 for the rest: the current favours the states that scatter least, and the bands change within kT of the Fermi level. The rise with temperature and the value at 77 K are by Ziman's formula, which at 77 K lay 10 to 80% above the full Boltzmann equation in our tests.", "The wire is a square one along b, the best of three directions at right angles, whose walls scatter every electron diffusely. Wires in other directions may differ: in our two tests on cubic metals, they gave up to 7% more in NiAl, and about twice as much in ReO₃.", "The mean free path isn't scaled to the converged plasma energy, and its convergence with the mesh for the Fermi surface wasn't checked. With an eighth of the points on the mesh for the Fermi surface, the resistivity comes out within 1%, and the wire's differs by under 1%. The full mesh's density of states is within 3% of the converged one. The phonons' own mesh wasn't refined. The phonons were calculated directly at none of the wavevectors that would double the primitive cell, so an instability there could be missed."]}, "run_times": {"this_property": ["r²SCAN single point, 2 runs (6 atoms): 7 s (72 k-points) and 20 s (800 k-points) on 4 vCPUs (Intel Xeon).", "r²SCAN relaxation (6 atoms, 384 k-points, 5 steps): 26 s on 4 vCPUs (Intel Xeon).", "r²SCAN DFPT electron–phonon coupling with its ground state, Boltzmann resistivity and Eliashberg equations (6 atoms, 405 k-points, 15-point q-mesh, 7,680-point fine k- and q-mesh): 15 min on 60 vCPUs (Intel Xeon).", "Together these used 15 vCPU-hours."]}}